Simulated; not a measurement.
{"formula": "HfNb2Cr8Al", "space_group": "R3m", "property": "relaxed structure and formation energy", "method": {"name": "r²SCAN", "program": "dft", "known_error": "On alloys and other crystals with few anions or none in our tests, it missed measured formation enthalpies by 0.05 eV per atom and volumes by 1.5% on average. Its competing phases and elements may have used any of our builds. Put on one zero, their energies agreed within 0.13 meV per atom in nine of ten, but about one magnetic run in fifty ended in another state."}, "notes": ["A learned potential took the relaxation's first steps, and DFT finished it. No distortion of lower symmetry was looked for, except any that an order of spins or orbitals brings, so the crystal may be unstable against one.", "The values with spin–orbit coupling rest on a further run, with no atom moved. All the others leave it out.", "The hull is built from a list of measured and predicted phases of these elements, in the same method. Most of those were relaxed by a learned potential and then loosely by DFT, which in a few left the potential's cell as it was.", "In our tests the cohesive energies of 22 transition metals missed by 0.4 eV per atom on average, and a compound carries its elements' errors in proportion.", "The states at the Fermi level are averaged over about 0.1 eV.", "A label such as Nb1 counts that element's sites, in the structure's order.", "Our list of phases has no other structure of this formula, so none was compared.", "r²SCAN puts the magnetic metals Cr, Fe and Co too low in energy beside many of their compounds, so one that has been made can seem unstable, most of all where that element is among its competing phases. In our tests, the formation energies of CoSb, Co₂P, Zr₂Co, HfCo₂, FeGe, FeSi and Cr₃Si lay about 0.1 to 0.2 eV per atom above measured ones, but those of Pt's alloys with Cr or Fe (CrPt₃, FePt, FePt₃ and Fe₃Pt) lay about as far below."], "values": {"formation_energy_eV_per_atom": 0.122, "energy_above_hull_meV_per_atom": 212, "cohesive_energy_eV_per_atom": 4.1, "band_gap_eV": 0.0, "states_at_fermi_level_per_eV_per_atom": 0.6, "unenhanced_sommerfeld_coefficient_mJ_per_K2_per_mol_of_atoms": 1.41, "density_g_per_cm3": 8.17, "volume_Å3_per_atom": 13.68, "magnetic_order": "none", "formation_energy_with_spin_orbit_eV_per_atom": 0.119, "band_gap_with_spin_orbit_eV": 0.0, "states_at_fermi_level_with_spin_orbit_per_eV_per_atom": 0.6, "dimensions_of_bonding": 3, "is_polar": true, "nearest_neighbours_Å": {"Cr–Cr": 2.43, "Hf–Cr": 2.83, "Nb–Cr": 2.84, "Cr–Al": 2.86}, "neighbours": {"Hf": "12 Cr (3 at 2.83, 3 at 2.86 and 6 at 2.87 Å), 3 Al at 2.98 Å and 1 Nb at 3.02 Å", "Nb1": "12 Cr (3 at 2.85, 3 at 2.86 and 6 at 2.87 Å), 3 Nb at 3.00 Å and 1 Hf at 3.02 Å", "Nb2": "12 Cr (6 at 2.84, 3 at 2.87 and 3 at 2.90 Å), 1 Al at 2.94 Å and 3 Nb at 3.00 Å", "Cr1": "6 Cr at 2.44 Å, 3 Hf at 2.86 Å and 3 Al at 2.86 Å [icosahedron]", "Cr2": "6 Cr (3 at 2.43 and 3 at 2.44 Å) and 6 Nb (3 at 2.86 and 3 at 2.87 Å) [icosahedron]", "Cr3": "6 Cr (3 at 2.43, 1 at 2.44 and 2 at 2.45 Å), 1 Al at 2.86 Å, 3 Nb (2 at 2.87 and 1 at 2.90 Å) and 2 Hf at 2.87 Å [icosahedron]", "Cr4": "6 Cr at 2.44 Å, 1 Hf at 2.83 Å, 3 Nb (2 at 2.84 and 1 at 2.85 Å) and 2 Al at 2.86 Å [icosahedron]", "Al": "12 Cr at 2.86 Å, 1 Nb at 2.94 Å and 3 Hf at 2.98 Å"}, "lowest_mixture_of_other_formulas": [{"formula": "Cr", "share_of_atoms": 0.667}, {"formula": "Hf2Nb2Al3", "space_group": "P6/mmm", "share_of_atoms": 0.194, "formation_energy_eV_per_atom": -0.462, "structure_is_by_analogy": true}, {"formula": "Nb", "share_of_atoms": 0.111}, {"formula": "Hf", "share_of_atoms": 0.028}], "energy_above_that_mixture_meV_per_atom": 212}, "structure": {"cell": {"a": 4.883, "c": 23.855}, "sites": [["Hf", "3a", 0, 0, 0], ["Nb", "3a", 0, 0, 0.1266], ["Nb", "3a", 0, 0, 0.5028], ["Cr", "3a", 0, 0, 0.3137], ["Cr", "3a", 0, 0, 0.8135], ["Cr", "9b", 0.1674, 0.8326, 0.3968], ["Cr", "9b", 0.1666, 0.8334, 0.8969], ["Al", "3a", 0, 0, 0.6259]], "relaxed_in": "r²SCAN", "before_relaxation": {"source": "a calculated one, made by putting other elements into a structure from the Materials Project or the Crystallography Open Database and relaxing it with the learned potential PET-OMat", "space_group": "R3m", "cell": {"a": 4.903, "c": 23.99}, "sites": [["Hf", "3a", 0, 0, 0], ["Nb", "3a", 0, 0, 0.1264], ["Nb", "3a", 0, 0, 0.5029], ["Cr", "3a", 0, 0, 0.3131], ["Cr", "3a", 0, 0, 0.8136], ["Cr", "9b", 0.1671, 0.8329, 0.397], ["Cr", "9b", 0.1671, 0.8329, 0.897], ["Al", "3a", 0, 0, 0.6257]]}}, "notes_on_the_results": {"notes": ["The formation energy is relative to hcp Hf, bcc Nb, antiferromagnetic bcc Cr and fcc Al.", "No lower state came from starting with parallel or opposed spins."]}, "run_times": {"relaxation_and_ground_state": ["The learned potential PET-OMat, first guess at the structure, which DFT may not use (12 atoms): 10 s on 4 vCPUs (Intel Xeon).", "r²SCAN single point, 17 runs: from 8 s (12 atoms, 196 k-points, light settings) to 4.2 min (24 atoms, 128 k-points, spin-polarised, light settings) on 4 vCPUs, summing to 15 min.", "r²SCAN single point, 3 runs (12 atoms, 196 k-points, spin-polarised, light settings): 25 to 71 s each on 16 vCPUs, summing to 2.0 min.", "r²SCAN relaxation, 3 runs (12 atoms): from 9 s (256 k-points, 5 steps) to 2.2 min (242 k-points, spin-polarised, 9 steps) on 16 vCPUs, summing to 3.0 min.", "r²SCAN relaxation, 2 runs (12 atoms, 242 k-points, spin-polarised, 7 steps): 75 to 77 s each on 4 vCPUs (Intel Xeon 6975P-C).", "r²SCAN relaxation (12 atoms, 242 k-points, spin-polarised, 9 steps): 10 s on one H100 GPU.", "r²SCAN single point, 5 runs (12 atoms, 196 k-points, spin-polarised, light settings): 3.1 to 6.6 min each on 4 vCPUs, summing to 24 min.", "r²SCAN single point with band energies (12 atoms, 256 k-points, bands at 154 k-points): 31 s on 4 vCPUs (AMD EPYC 9R45).", "r²SCAN single point with density of states (12 atoms, 108 k-points, 864-point k-mesh for the density of states): 24 s on 4 vCPUs (Intel Xeon 6975P-C).", "r²SCAN+SOC single point with density of states (12 atoms, 108 k-points, 864-point k-mesh for the density of states): 3.8 min on 4 vCPUs (AMD EPYC 7R13).", "Together these used 4.4 vCPU-hours and 10 s of an H100."]}}